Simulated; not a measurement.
{"formula": "CsRb2CeCl6", "space_group": "P2_1/c", "property": "relaxed structure and formation energy", "method": {"name": "r²SCAN+U (U = 1 eV on Ce)", "program": "dft", "known_error": "On oxides and halides of Ce and uranium in our tests, it missed measured formation enthalpies by 0.04 eV per atom on average."}, "notes": ["A learned potential took the relaxation's first steps, and DFT finished it. No distortion of lower symmetry was looked for, except any that an order of spins or orbitals brings, so the crystal may be unstable against one.", "The hull is built from a list of measured and predicted phases of these elements, in the same method. Most of those were relaxed by a learned potential and then loosely by DFT, which in a few left the potential's cell as it was.", "The energies of the metals with a U, and of O₂, F₂ and Cl₂, each have a shift that is fitted to measured formation enthalpies.", "A label such as Cl1 counts that element's sites, in the structure's order.", "The formation energy is relative to bcc Cs, bcc Rb, Ce's fitted energy and Cl₂'s fitted energy.", "Our list of phases has no other structure of this formula, so none was compared.", "The electrons with a U may settle in several states, and this is the lowest that a search found in this cell. The moment on Ce is the spin alone, without the orbital moment, which opposes the spin and is usually larger.", "In our tests on UO₂, CeO₂ and CeF₃, the gap in r²SCAN+U was about 1 to 3 eV too narrow (against the measured gaps in Chen and Kaltsoyannis, J. Phys. Chem. C 126, 11426, 2022; Lukens et al., Chemical Science, 2023; and Itoh et al., Journal of Luminescence, 2009).", "r²SCAN+U can choose the wrong magnetic order, or give one to a crystal that really has none."], "caution": "Some of these results are doubtful; see the notes after them.", "structure": {"cell": {"a": 7.881, "b": 8.571, "c": 13.203, "beta": 122.72}, "sites": [["Cs", "2a", 0, 0, 0], ["Rb", "4e", 0.2062, 0.0672, 0.7322], ["Ce", "2d", 0.5, 0, 0.5], ["Cl", "4e", 0.166, 0.165, 0.4553], ["Cl", "4e", 0.2469, 0.7406, 0.4014], ["Cl", "4e", 0.4218, 0.0889, 0.2771]], "relaxed_in": "r²SCAN+U (U = 1 eV on Ce)", "before_relaxation": {"source": "a calculated one from the Alexandria database", "space_group": "P2_1/c", "cell": {"a": 7.993, "b": 8.478, "c": 13.942, "beta": 124.44}, "sites": [["Cs", "2a", 0, 0, 0], ["Rb", "4e", 0.2165, 0.0708, 0.7451], ["Ce", "2d", 0.5, 0, 0.5], ["Cl", "4e", 0.1599, 0.1736, 0.4362], ["Cl", "4e", 0.2553, 0.732, 0.4137], ["Cl", "4e", 0.4233, 0.069, 0.2833]]}}, "values": {"formation_energy_eV_per_atom": -2.445, "energy_above_hull_meV_per_atom": 28, "band_gap_eV": 2.18, "gap_is_direct": true, "least_direct_gap_eV": 2.18, "density_g_per_cm3": 2.91, "volume_Å3_per_atom": 37.52, "magnetic_order": "ferromagnetic", "kind_of_order_is_decided_in_this_method": false, "net_moment_μB_per_formula_unit": 1.0, "dimensions_of_bonding": 3, "is_polar": false, "nearest_neighbours_Å": {"Ce–Cl": 2.76, "Rb–Cl": 3.28, "Cs–Cl": 3.34}, "neighbours": {"Cs": "6 Cl (2 at 3.34, 2 at 3.44 and 2 at 3.53 Å) [CsCl₆ octahedron, angles 76 to 104°]", "Rb": "7 Cl at 3.28 to 3.88 Å [1 more Cl at 4.65 Å]", "Ce": "6 Cl (2 at 2.76, 2 at 2.77 and 2 at 2.79 Å) [CeCl₆ octahedron]", "Cl1": "1 Ce at 2.76 Å, 3 Rb (1 at 3.29, 1 at 3.59 and 1 at 3.88 Å) and 1 Cs at 3.34 Å", "Cl2": "1 Ce at 2.79 Å, 2 Rb at 3.36 and 3.43 Å and 1 Cs at 3.53 Å", "Cl3": "1 Ce at 2.77 Å, 2 Rb at 3.28 and 3.29 Å and 1 Cs at 3.44 Å"}, "lowest_mixture_of_other_formulas": [{"formula": "Rb2CeCl5", "space_group": "Pnma", "share_of_atoms": 0.533, "formation_energy_eV_per_atom": -2.529, "structure_is_from": "the Materials Project"}, {"formula": "Cs3CeCl6", "space_group": "C2/c", "share_of_atoms": 0.333, "formation_energy_eV_per_atom": -2.489, "structure_is_by_analogy": true}, {"formula": "RbCl", "space_group": "Fm-3m", "share_of_atoms": 0.133, "formation_energy_eV_per_atom": -2.213, "structure_is_from": "the Materials Project"}], "energy_above_that_mixture_meV_per_atom": 28}, "notes_on_the_results": {"notes": ["The magnetic order is undecided, since the lowest states are too close to rank with confidence. The spins lie 7.9 Å or more apart and hardly couple, so they would be paramagnetic at all but the lowest temperatures.", "Occupations of the f shells' natural orbitals, out of 1 for each spin, with U = 1 eV on Ce: Ce, majority 1.00, 0.03 × 3, 0.01 × 3 and minority 0.02 × 3, 0.01 × 3, 0.00.", "The band gap is direct, at the zone-boundary point k = (0.5, 0, 0). Both edges of the gap belong to the majority spin. The valence bands are as high at Γ, to within 0.01 eV. Here k is in the reciprocal axes of the conventional cell."]}, "run_times": {"relaxation_and_ground_state": ["The learned potential PET-MAD, first guess at the structure, which DFT may not use (20 atoms): 15 s on 4 vCPUs (AMD EPYC).", "r²SCAN+U single point, 10 runs (spin-polarised): from 15 s (20 atoms, 18 k-points, light settings) to 1.8 min (40 atoms, 9 k-points, light settings) on 16 vCPUs, summing to 7.3 min.", "r²SCAN+U single point, 4 runs (20 atoms, light settings): from 51 s (8 k-points, spin-polarised) to 1.7 min (12 k-points, spin-polarised) on 4 vCPUs (Intel Xeon), summing to 5.0 min.", "r²SCAN+U search for the lowest filling of the orbitals, 2 runs (20 atoms, 4 k-points, spin-polarised, light settings): 75 s to 2.5 min each on 4 vCPUs (Intel Xeon).", "r²SCAN+U relaxation, 3 runs (20 atoms, spin-polarised): from 2.8 min (18 k-points, 14 steps) to 4.5 min (60 k-points, 2 steps) on 16 vCPUs, summing to 10 min.", "r²SCAN+U single point with band energies, 2 runs (20 atoms, 60 k-points, spin-polarised): 37 s (bands at 44 k-points) and 2.3 min (bands at 60 k-points) on 16 vCPUs.", "Together these used 6.1 vCPU-hours."]}}